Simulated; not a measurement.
{"material": "Ca(111) on AlN(10−10) (wurtzite structure)", "family": "metal films on covalent crystals", "design": {"metal": "Ca(111)", "substrate": "AlN(10-10)"}, "interface": "Ca(111) on AlN(10−10) (wurtzite structure)", "metal_structure": "fcc", "model": "A clean film on a clean face, at 0 K. It is strained to a common cell with at least six of its atoms to a layer, and never to a smaller one or a multiple of that, even where the two lattices match, so it usually meets the face at many different sites. The work of adhesion is the work to part them, or twice the metal's surface energy if that is less. The contact angle follows from it by the Young–Dupré equation.", "method": "r²SCAN+rVV10 with PAW at 450 eV, in the DFT code. The learned potential PET-MAD searched for the face's reconstruction and the film's placing, and DFT relaxed the lowest that it found, with the ceramic's lower half held and the film's outer layers rigid. There is no dipole correction. Each material's crystal and surface energy, and an insulator's band edges, were calculated once beforehand, and aren't among this design's timed runs.", "check_against_measurements": {"summary": "This method failed its check. The work of adhesion was compared with published wetting, mostly read at second hand. Nearly all is of liquid drops, whose works were divided by 0.78, the median ratio of the liquids' measured tensions to the calculated surface energies. On 27 pairs, changes were 0.65 J/m² off, where 0.45 was allowed and predicting none gives 0.61, and the values were 0.7 J/m² too high on average, perhaps because the measured faces were oxidised. Changes of metal on one crystal were 0.44 off, against 0.70, and changes of crystal 0.92, against 0.36. The angle was not scored, and the height and the barrier are unchecked. Only six of the listed crystals were compared, and no film of Sb, Bi or a compound.", "properties": {}}, "caution": "Some of these results are doubtful; see the notes after them.", "work_of_adhesion_J_per_m2": 1.12, "work_to_part_J_per_m2": 1.77, "work_to_part_before_sides_relax_J_per_m2": 3.16, "work_to_part_by_PET_MAD_J_per_m2": 1.52, "given_back_as_sides_relax_J_per_m2": {"film": 0.69, "ceramic": 0.69}, "contact_angle_degrees": 0, "metal_surface_energy_J_per_m2": 0.56, "ceramic_surface_energy_mean_of_both_faces_J_per_m2": 2.61, "first_layer_above_highest_ceramic_atom_angstrom": 2.02, "first_layer_to_nearest_ceramic_atom": {"Ca–Al": {"least_angstrom": 2.85, "mean_angstrom": 2.97, "film_atoms": 7, "film_atoms_near_the_least": 6, "near_means_within_angstrom": 0.35}, "Ca–N": {"least_angstrom": 2.4, "mean_angstrom": 2.71, "film_atoms": 7, "film_atoms_near_the_least": 6, "near_means_within_angstrom": 0.35}}, "in_the_top_angstrom_of_a_cell_of_the_bare_face": "2 N and 2 Al", "area_angstrom2": 92.6, "film_principal_strains": [0.0356, -0.0419], "angle_as_laid_between_film_shortest_in_plane_bond_and_face_shortest_repeat_degrees": 10.1, "k_mesh": [3, 3, 1], "electron_barrier_with_HSE06_edges_eV": 2.26, "ceramic_HSE06_gap_on_its_mesh_eV": 5.63, "barrier_range_over_the_middle_atoms_eV": 0.47, "barrier_definition": "The bulk's HSE06 conduction edge, lined up on the electrostatic potential at the slab's middle atoms, less the slab's r²SCAN+rVV10 Fermi level. The range is the span of those atoms' line-ups. That span is between single sites of a thin, relaxed slab, and isn't the mean's error. In 173 test designs the innermost atoms alone moved the mean by at most about 0.25 eV.", "bulk_HSE06_and_r2SCAN_edges_seconds_on_16_CPUs": 20, "structure_relaxed_by_PET_MAD": {"cell_angstrom": [[0.0, 9.945, 0.0], [-9.309, -4.973, 0.0], [0.0, 0.0, 31.879]], "elements": ["Al", "Al", "Al", "Al", "Al", "Al", "N", "N", "N", "N", "N", "N", "Al", "Al", "Al", "Al", "Al", "Al", "N", "N", "N", "N", "N", "N", "Al", "Al", "Al", "Al", "Al", "Al", "N", "N", "N", "N", "N", "N", "Al", "Al", "Al", "Al", "Al", "Al", "N", "N", "N", "N", "N", "N", "Al", "Al", "Al", "Al", "Al", "Al", "N", "N", "N", "N", "N", "N", "Al", "Al", "Al", "Al", "Al", "Al", "N", "N", "N", "N", "N", "N", "Al", "Al", "Al", "Al", "Al", "Al", "N", "N", "N", "N", "N", "N", "Al", "Al", "Al", "Al", "Al", "Al", "N", "N", "N", "N", "N", "N", "Ca", "Ca", "Ca", "Ca", "Ca", "Ca", "Ca", "Ca", "Ca", "Ca", "Ca", "Ca", "Ca", "Ca", "Ca", "Ca", "Ca", "Ca", "Ca", "Ca", "Ca", "Ca", "Ca", "Ca", "Ca", "Ca", "Ca", "Ca"], "positions_angstrom": [[-6.206, 5.099, 5.695], [-6.206, 0.126, 5.695], [-3.103, 5.099, 5.695], [-3.103, 0.127, 5.695], [-9.308, 0.127, 5.695], [-9.308, -4.846, 5.695], [-6.206, 1.876, 5.5], [-6.206, -3.097, 5.5], [-3.103, 1.876, 5.5], [-3.103, 6.848, 5.5], [0.0, 1.876, 5.5], [0.0, 6.848, 5.5], [-4.654, 2.459, 6.265], [-4.654, 7.432, 6.265], [-1.551, 2.459, 6.265], [-1.551, 7.432, 6.265], [-7.757, -2.513, 6.265], [-7.757, 2.459, 6.265], [-4.654, 4.358, 6.333], [-4.654, -0.614, 6.333], [-1.551, 4.358, 6.333], [-1.551, -0.614, 6.333], [-7.757, -0.614, 6.333], [-7.757, 4.358, 6.333], [-4.654, 4.988, 8.169], [-4.654, 0.015, 8.169], [-1.551, 4.988, 8.169], [-1.551, 0.015, 8.169], [-7.757, 0.015, 8.169], [-7.757, 4.988, 8.169], [-4.654, 1.901, 8.143], [-4.654, 6.874, 8.143], [-1.552, 1.901, 8.143], [-1.552, 6.874, 8.143], [-7.757, -3.071, 8.143], [-7.757, 1.901, 8.143], [-6.206, 2.483, 9.022], [-6.206, -2.49, 9.022], [-3.103, 2.483, 9.022], [-3.103, 7.455, 9.022], [0.0, 2.483, 9.022], [0.0, 7.455, 9.022], [-6.206, 4.38, 9.022], [-6.206, -0.592, 9.022], [-3.103, 4.38, 9.022], [-3.103, -0.592, 9.022], [0.0, 4.38, 9.022], [0.0, 9.353, 9.022], [-6.206, 4.98, 10.814], [-6.199, 0.006, 10.814], [-3.103, 4.978, 10.812], [-3.104, 0.006, 10.816], [-0.0, 4.98, 10.808], [0.005, 9.953, 10.812], [-6.202, 1.9, 10.839], [-6.199, -3.072, 10.841], [-3.1, 1.899, 10.839], [-3.105, 6.874, 10.841], [-0.003, 1.9, 10.834], [0.01, 6.874, 10.834], [-4.651, 2.494, 11.708], [-4.653, -2.478, 11.723], [-1.552, 2.492, 11.711], [-1.545, 7.47, 11.684], [-7.758, -2.478, 11.689], [-7.749, 2.499, 11.709], [-4.654, 4.388, 11.717], [-4.651, -0.581, 11.742], [-1.549, 4.388, 11.725], [-1.545, -0.584, 11.718], [-7.757, -0.585, 11.71], [-7.755, 4.393, 11.738], [-4.654, 4.943, 13.492], [-4.65, 0.041, 13.517], [-1.55, 4.995, 13.489], [-1.544, -0.002, 13.488], [-7.752, 0.006, 13.47], [-7.752, 4.996, 13.514], [-4.649, 1.93, 13.529], [-4.652, 6.862, 13.574], [-1.544, 1.9, 13.546], [-1.53, 6.886, 13.498], [-7.771, -3.057, 13.505], [-7.752, 1.907, 13.54], [-6.188, 2.516, 14.454], [-6.254, -2.433, 14.396], [-3.111, 2.523, 14.452], [-3.048, 7.51, 14.382], [-9.292, -2.426, 14.393], [-9.317, 2.535, 14.388], [-6.205, 4.435, 14.498], [-6.209, -0.541, 14.463], [-3.094, 4.44, 14.473], [-3.092, -0.546, 14.469], [-9.306, -0.534, 14.474], [-9.301, 4.425, 14.497], [-13.931, 4.16, 16.374], [-10.911, -0.493, 16.354], [-10.848, 5.263, 16.359], [-13.978, 0.627, 16.285], [-13.971, 7.34, 17.44], [-17.026, -0.623, 16.406], [-17.051, 5.133, 16.32], [-12.551, 5.544, 20.145], [-11.206, 2.131, 19.386], [-10.012, 8.44, 19.899], [-15.328, 2.863, 19.732], [-13.885, -0.541, 20.177], [-17.883, -0.03, 20.058], [-16.568, 6.391, 19.967], [-12.03, 8.066, 23.175], [-10.7, 4.514, 23.175], [-9.37, 0.962, 23.175], [-14.689, 5.225, 23.175], [-13.359, 1.673, 23.175], [-17.349, 2.383, 23.175], [-16.019, -1.169, 23.175], [-12.916, 3.804, 26.379], [-11.586, 0.252, 26.379], [-10.256, 6.645, 26.379], [-15.576, 0.962, 26.379], [-14.246, 7.356, 26.379], [-18.235, -1.879, 26.379], [-16.906, 4.514, 26.379]]}, "structure_relaxed_by_DFT": {"cell_angstrom": [[0.0, 9.945, 0.0], [-9.309, -4.973, 0.0], [0.0, 0.0, 31.879]], "elements": ["Al", "Al", "Al", "Al", "Al", "Al", "N", "N", "N", "N", "N", "N", "Al", "Al", "Al", "Al", "Al", "Al", "N", "N", "N", "N", "N", "N", "Al", "Al", "Al", "Al", "Al", "Al", "N", "N", "N", "N", "N", "N", "Al", "Al", "Al", "Al", "Al", "Al", "N", "N", "N", "N", "N", "N", "Al", "Al", "Al", "Al", "Al", "Al", "N", "N", "N", "N", "N", "N", "Al", "Al", "Al", "Al", "Al", "Al", "N", "N", "N", "N", "N", "N", "Al", "Al", "Al", "Al", "Al", "Al", "N", "N", "N", "N", "N", "N", "Al", "Al", "Al", "Al", "Al", "Al", "N", "N", "N", "N", "N", "N", "Ca", "Ca", "Ca", "Ca", "Ca", "Ca", "Ca", "Ca", "Ca", "Ca", "Ca", "Ca", "Ca", "Ca", "Ca", "Ca", "Ca", "Ca", "Ca", "Ca", "Ca", "Ca", "Ca", "Ca", "Ca", "Ca", "Ca", "Ca"], "positions_angstrom": [[-6.206, 5.099, 5.695], [-6.206, 0.126, 5.695], [-3.103, 5.099, 5.695], [-3.103, 0.127, 5.695], [-9.308, 0.127, 5.695], [-9.308, -4.846, 5.695], [-6.206, 1.876, 5.5], [-6.206, -3.097, 5.5], [-3.103, 1.876, 5.5], [-3.103, 6.848, 5.5], [0.0, 1.876, 5.5], [0.0, 6.848, 5.5], [-4.654, 2.459, 6.265], [-4.654, 7.432, 6.265], [-1.551, 2.459, 6.265], [-1.551, 7.432, 6.265], [-7.757, -2.513, 6.265], [-7.757, 2.459, 6.265], [-4.654, 4.358, 6.333], [-4.654, -0.614, 6.333], [-1.551, 4.358, 6.333], [-1.551, -0.614, 6.333], [-7.757, -0.614, 6.333], [-7.757, 4.358, 6.333], [-4.654, 4.988, 8.169], [-4.654, 0.015, 8.169], [-1.551, 4.988, 8.169], [-1.551, 0.015, 8.169], [-7.757, 0.015, 8.169], [-7.757, 4.988, 8.169], [-4.654, 1.901, 8.143], [-4.654, 6.874, 8.143], [-1.552, 1.901, 8.143], [-1.552, 6.874, 8.143], [-7.757, -3.071, 8.143], [-7.757, 1.901, 8.143], [-6.206, 2.483, 9.022], [-6.206, -2.49, 9.022], [-3.103, 2.483, 9.022], [-3.103, 7.455, 9.022], [0.0, 2.483, 9.022], [0.0, 7.455, 9.022], [-6.206, 4.38, 9.022], [-6.206, -0.592, 9.022], [-3.103, 4.38, 9.022], [-3.103, -0.592, 9.022], [0.0, 4.38, 9.022], [0.0, 9.353, 9.022], [-6.209, 4.979, 10.825], [-6.198, 0.003, 10.823], [-3.101, 4.976, 10.821], [-3.103, 0.002, 10.824], [0.002, 4.978, 10.816], [0.009, 9.951, 10.823], [-6.206, 1.899, 10.825], [-6.198, -3.072, 10.833], [-3.099, 1.897, 10.825], [-3.104, 6.872, 10.831], [-0.001, 1.899, 10.824], [0.01, 6.873, 10.822], [-4.653, 2.487, 11.712], [-4.65, -2.489, 11.75], [-1.552, 2.48, 11.73], [-1.542, 7.463, 11.699], [-7.758, -2.485, 11.708], [-7.75, 2.492, 11.731], [-4.655, 4.382, 11.693], [-4.65, -0.59, 11.72], [-1.547, 4.379, 11.703], [-1.543, -0.59, 11.697], [-7.756, -0.59, 11.691], [-7.755, 4.39, 11.729], [-4.655, 4.927, 13.486], [-4.644, 0.027, 13.513], [-1.547, 4.986, 13.483], [-1.543, -0.029, 13.487], [-7.75, -0.004, 13.47], [-7.751, 4.984, 13.536], [-4.651, 1.919, 13.5], [-4.646, 6.844, 13.568], [-1.547, 1.876, 13.538], [-1.521, 6.878, 13.487], [-7.77, -3.064, 13.504], [-7.751, 1.892, 13.534], [-6.177, 2.482, 14.484], [-6.247, -2.452, 14.428], [-3.124, 2.499, 14.476], [-3.03, 7.467, 14.444], [-9.297, -2.449, 14.418], [-9.316, 2.5, 14.428], [-6.202, 4.41, 14.47], [-6.206, -0.563, 14.42], [-3.093, 4.418, 14.421], [-3.089, -0.577, 14.43], [-9.303, -0.558, 14.435], [-9.302, 4.397, 14.482], [-13.884, 4.153, 16.348], [-10.939, -0.538, 16.322], [-10.841, 5.285, 16.338], [-14.006, 0.578, 16.266], [-13.923, 7.296, 17.487], [-17.016, -0.711, 16.436], [-17.024, 5.007, 16.334], [-12.609, 5.452, 20.09], [-11.202, 2.192, 18.79], [-10.105, 8.483, 19.812], [-15.455, 2.89, 19.511], [-13.908, -0.456, 20.091], [-17.961, 0.017, 19.987], [-16.659, 6.452, 19.841], [-12.086, 8.054, 23.067], [-10.756, 4.502, 23.067], [-9.427, 0.95, 23.067], [-14.746, 5.212, 23.067], [-13.416, 1.66, 23.067], [-17.406, 2.371, 23.067], [-16.076, -1.181, 23.067], [-12.973, 3.792, 26.27], [-11.643, 0.24, 26.27], [-10.313, 6.633, 26.27], [-15.632, 0.95, 26.27], [-14.303, 7.343, 26.27], [-18.292, -1.892, 26.27], [-16.962, 4.502, 26.27]]}, "work_of_adhesion_is_capped": "The calculated work to part is larger than the metal's own work of cohesion, so the work of adhesion is the latter. The work to part is the interface's, and a margin of under about 0.1 J/m² doesn't settle which would break first.", "notes_on_the_results": {"warnings": ["The first layer's atoms have moved sideways against one another by 1.2 Å in rms, so that layer has turned or rearranged under the rest of the film, and the results are for that structure. In PET-MAD this placing takes 1.52 J/m² to part, against a median of 1.44 for all 16."]}, "run_times": ["search of a film's placings with PET-MAD (124 atoms): 73 s on 16 vCPUs (Intel Xeon).", "r²SCAN+rVV10 relaxation of a slab, 6 runs (28 to 124 atoms): 22 to 1,295 s each on 16 vCPUs (AMD EPYC, Intel Xeon).", "r²SCAN+rVV10 levels of a slab (124 atoms): 68 s on 16 vCPUs (Intel Xeon)."]}